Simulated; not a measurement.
{"formula": "C13H9N3O6S4", "space_group": "P-1", "property": "band gap", "method": {"name": "HSE06, without phonons or spin–orbit coupling, but for the values that name the coupling", "program": "dft", "known_error": ""}, "notes": ["Coordinates of k are in the reciprocal axes of the conventional cell."], "caution": "The crystal's structure or ground state is in some doubt; see the notes after the results.", "structure": {"cell": {"a": 7.872, "b": 9.564, "c": 11.382, "alpha": 88.64, "beta": 73.67, "gamma": 76.46}, "sites": [["C", "2i", 0.0309, 0.1795, 0.1499], ["C", "2i", 0.0559, 0.3497, 0.2945], ["C", "2i", 0.056, 0.975, 0.4434], ["C", "2i", 0.0813, 0.4761, 0.9565], ["C", "2i", 0.1291, 0.2619, 0.1884], ["C", "2i", 0.1192, 0.6522, 0.6363], ["C", "2i", 0.1451, 0.8165, 0.7777], ["C", "2i", 0.1916, 0.8595, 0.2254], ["C", "2i", 0.2288, 0.7334, 0.6671], ["C", "2i", 0.3314, 0.3575, 0.7643], ["C", "2i", 0.3154, 0.9263, 0.2419], ["C", "2i", 0.4051, 0.446, 0.8129], ["C", "2i", 0.4226, 0.7205, 0.5952], ["H", "2i", 0.0893, 0.1138, 0.0658], ["H", "2i", 0.1327, 0.4149, 0.3239], ["H", "2i", 0.2048, 0.8026, 0.141], ["H", "2i", 0.4007, 0.2887, 0.6827], ["H", "2i", 0.4416, 0.9295, 0.1739], ["H", "2i", 0.4357, 0.814, 0.5391], ["H", "2i", 0.4734, 0.6245, 0.535], ["H", "2i", 0.5086, 0.7167, 0.6558], ["H", "2i", 0.4579, 0.5402, 0.2244], ["O", "2i", 0.1609, 0.4367, 0.5344], ["O", "2i", 0.1964, 0.927, 0.9372], ["O", "2i", 0.2685, 0.6056, 0.4302], ["O", "2i", 0.3658, 0.9462, 0.7539], ["O", "2i", 0.3776, 0.1793, 0.0221], ["O", "2i", 0.4004, 0.3277, 0.1553], ["N", "2i", 0.1894, 0.5579, 0.5258], ["N", "2i", 0.2435, 0.902, 0.8261], ["N", "2i", 0.3153, 0.2549, 0.1169], ["S", "2i", -0.0022, 0.8673, 0.3461], ["S", "2i", 0.1107, 0.3489, 0.8407], ["S", "2i", 0.2728, 0.5434, 0.947], ["S", "2i", 0.2699, 0.0138, 0.3829]], "relaxed_in": "r²SCAN+rVV10", "starting_structure": "a measured one from the Crystallography Open Database"}, "values": {"band_gap_eV": 0.88, "gap_type": "indirect, but nearly direct", "valence_top_at": "zone-boundary point k = (0.5, 0, 0)", "conduction_bottom_at": "zone-boundary point k = (0.5, 0.5, 0.5)", "least_direct_gap_eV": 0.89, "least_direct_gap_at": "zone-boundary point k = (0.5, 0, 0)", "band_gap_with_spin_orbit_eV": 0.88}, "ground_state": {"method": "r²SCAN+rVV10", "program": "dft", "energy_above_hull_meV_per_atom": 541, "band_gap_eV": 0.41, "magnetic_order": "none"}, "notes_on_the_results": {"notes": ["Spin–orbit coupling doesn't change the gap in r²SCAN on this structure, and so is taken not to change HSE06's.", "The remaining notes are on the crystal's structure and ground state.", "Its cell's a ends 6% shorter than in the measured structure from which it began. The calculation leaves out thermal and zero-point expansion."]}, "run_times": {"this_property": ["HSE06 single point with band energies (70 atoms, 12 k-points, bands at 6 k-points): 40 s on 32 vCPUs (Intel Xeon).", "r²SCAN single point, 2 runs (70 atoms): 10 s (12 k-points) and 28 s (60 k-points) on 16 vCPUs (Intel Xeon).", "r²SCAN single point with band energies, 3 runs (70 atoms, 32 k-points): from 17 s (bands at 37 k-points) to 94 s (bands at 132 k-points) on 16 vCPUs, summing to 2.4 min.", "r²SCAN+SOC single point with band energies (70 atoms, 24 k-points, with a search for the band edges over many further k-points): 86 s on 16 vCPUs (Intel Xeon).", "Together these used 93 vCPU-minutes.", "Of these, the runs added for a study of the band edges with spin–orbit coupling (methods run: r²SCAN, r²SCAN+SOC) used 71 vCPU-minutes.", "A calculation may also rest on runs that weren't added for it."]}}